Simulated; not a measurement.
{"formula": "La2SeS2", "space_group": "Cmc2_1", "property": "relaxed structure and formation energy", "method": {"name": "r²SCAN+rVV10", "program": "dft"}, "notes": ["A learned potential took the relaxation's first steps, and DFT finished it. No distortion of lower symmetry was looked for, except any that an order of spins or orbitals brings, so the crystal may be unstable against one.", "The hull is built from a list of measured and predicted phases of these elements, in the same method. Most of those were relaxed by a learned potential and then loosely by DFT, which in a few left the potential's cell as it was.", "A label such as La1 counts that element's sites, in the structure's order.", "The formation energy is relative to double hcp La, trigonal Se and orthorhombic S₈."], "caution": "Some of these results are doubtful; see the notes after them.", "structure": {"cell": {"a": 4.078, "b": 16.61, "c": 7.632}, "sites": [["La", "4a", 0, 0.0428, 0], ["La", "4a", 0, 0.2925, 0.1053], ["Se", "4a", 0, 0.1339, 0.3633], ["S", "4a", 0, 0.3231, 0.4889], ["S", "4a", 0, 0.4637, 0.2082]], "relaxed_in": "r²SCAN+rVV10", "before_relaxation": {"source": "a calculated one from the Alexandria database", "space_group": "Cmc2_1", "cell": {"a": 4.095, "b": 16.622, "c": 7.67}, "sites": [["La", "4a", 0, 0.0424, 0], ["La", "4a", 0, 0.2921, 0.1056], ["Se", "4a", 0, 0.1344, 0.3631], ["S", "4a", 0, 0.3231, 0.4883], ["S", "4a", 0, 0.4635, 0.2083]]}}, "values": {"formation_energy_eV_per_atom": -2.403, "energy_above_hull_meV_per_atom": 84, "cohesive_energy_eV_per_atom": 5.87, "band_gap_eV": 0.91, "gap_is_direct": false, "least_direct_gap_eV": 1.29, "density_g_per_cm3": 5.41, "volume_Å3_per_atom": 25.85, "magnetic_order": "none", "dimensions_of_bonding": 3, "is_polar": true, "nearest_neighbours_Å": {"La–S": 2.9, "La–Se": 3.01}, "neighbours": {"La1": "6 S (2 at 2.90 and 4 at 3.02 Å) and 2 Se at 3.12 and 3.16 Å", "La2": "4 S (2 at 2.94, 1 at 2.95 and 1 at 2.97 Å) and 3 Se (2 at 3.01 and 1 at 3.29 Å)", "Se": "5 La at 3.01 to 3.29 Å", "S1": "5 La (2 at 2.94, 1 at 2.97 and 2 at 3.02 Å)", "S2": "5 La (2 at 2.90, 1 at 2.95 and 2 at 3.02 Å)"}, "lowest_mixture_of_other_formulas": [{"formula": "La2S3", "space_group": "Pnma", "share_of_atoms": 0.667, "formation_energy_eV_per_atom": -2.538, "structure_is_from": "the Materials Project"}, {"formula": "La2Se3", "space_group": "Pnma", "share_of_atoms": 0.333, "formation_energy_eV_per_atom": -2.356, "structure_is_by_analogy": true}], "energy_above_that_mixture_meV_per_atom": 74}, "notes_on_the_results": {"notes": ["Through its 2 Se and 6 S, La1 shares faces with 5 La, edges with 4 La, and corners with 9 La. Through its 3 Se and 4 S, La2 shares a face with 1 La, edges with 10 La, and corners with 5 La.", "The crystal lies 84 meV per atom above another structure of this formula, one from our own calculations in space group Pnma. That structure has a formation energy of −2.487 eV per atom and 25.9 Å³ per atom, and is listed with 20 atoms in its primitive cell. On its own mesh of k-points, that structure's gap is 1.1 eV in r²SCAN+rVV10.", "No moments survive from a start with parallel spins.", "The band gap is indirect, from Γ to the zone-boundary point k = (0, 1, 0). The least direct gap lies at the zone-boundary point k = (0, 1, 0). Here k is in the reciprocal axes of the conventional cell.", "At its size, the gap in r²SCAN+rVV10 is typically 20 to 40% too narrow, by our tests, and can be under half the real one."], "on_the_method": {"known_error": "On compounds with a large volume per atom in our tests, it missed measured formation enthalpies by 0.06 eV per atom and volumes by 1.7% on average. Its competing phases and elements may have used any of our builds. Put on one zero, their energies agreed within 0.13 meV per atom in nine of ten, but about one magnetic run in fifty ended in another state."}}, "run_times": {"relaxation_and_ground_state": ["The learned potential PET-MAD, first guess at the structure, which DFT may not use (10 atoms): 11 s on 4 vCPUs (Intel Xeon).", "r²SCAN+rVV10 single point, 3 runs (10 atoms): from 17 s (40 k-points, spin-polarised) to 22 s (192 k-points) on 4 vCPUs (AMD EPYC), summing to 56 s.", "r²SCAN+rVV10 relaxation (10 atoms, 80 k-points, 6 steps): 12 s on 16 vCPUs (AMD EPYC).", "r²SCAN+rVV10 single point with band energies (10 atoms, 80 k-points, bands at 98 k-points): 16 s on 16 vCPUs (Intel Xeon).", "r²SCAN+rVV10 single point with band energies (10 atoms, 80 k-points, bands at 8 k-points): 16 s on 4 vCPUs (AMD EPYC).", "Together these used 13 vCPU-minutes."]}}